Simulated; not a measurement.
{"formula": "Cu3Au2Zn3", "space_group": "Pmmm", "property": "relaxed structure and formation energy", "method": {"name": "r²SCAN", "program": "dft", "known_error": "On alloys and other crystals with few anions or none in our tests, it missed measured formation enthalpies by 0.05 eV per atom and volumes by 1.5% on average. Its competing phases and elements may have used any of our builds. Put on one zero, their energies agreed within 0.13 meV per atom in nine of ten, but about one magnetic run in fifty ended in another state."}, "notes": ["A learned potential took the relaxation's first steps, and DFT finished it. No distortion of lower symmetry was looked for, except any that an order of spins or orbitals brings, so the crystal may be unstable against one.", "The values with spin–orbit coupling rest on a further run, with no atom moved. All the others leave it out.", "The hull is built from a list of measured and predicted phases of these elements, in the same method. Most of those were relaxed by a learned potential and then loosely by DFT, which in a few left the potential's cell as it was.", "In our tests the cohesive energies of 22 transition metals missed by 0.4 eV per atom on average, and a compound carries its elements' errors in proportion.", "The states at the Fermi level are averaged over about 0.1 eV.", "A label such as Cu1 counts that element's sites, in the structure's order.", "The formation energy is relative to fcc Cu, fcc Au and hcp Zn.", "Our list of phases has no other structure of this formula, so none was compared."], "structure": {"cell": {"a": 3.855, "b": 3.84, "c": 7.47}, "sites": [["Cu", "1a", 0, 0, 0], ["Cu", "2s", 0.5, 0, 0.2474], ["Au", "2r", 0, 0.5, 0.2484], ["Zn", "1c", 0, 0, 0.5], ["Zn", "1f", 0.5, 0.5, 0], ["Zn", "1h", 0.5, 0.5, 0.5]], "relaxed_in": "r²SCAN", "before_relaxation": {"source": "a calculated one from the Alexandria database", "space_group": "Pmmm", "cell": {"a": 3.889, "b": 3.897, "c": 7.613}, "sites": [["Cu", "1a", 0, 0, 0], ["Cu", "2s", 0.5, 0, 0.2495], ["Au", "2r", 0, 0.5, 0.2479], ["Zn", "1c", 0, 0, 0.5], ["Zn", "1f", 0.5, 0.5, 0], ["Zn", "1h", 0.5, 0.5, 0.5]]}}, "values": {"formation_energy_eV_per_atom": -0.139, "energy_above_hull_meV_per_atom": 15, "cohesive_energy_eV_per_atom": 3.01, "band_gap_eV": 0.0, "states_at_fermi_level_per_eV_per_atom": 0.28, "unenhanced_sommerfeld_coefficient_mJ_per_K2_per_mol_of_atoms": 0.65, "density_g_per_cm3": 11.72, "volume_Å3_per_atom": 13.82, "magnetic_order": "none", "formation_energy_with_spin_orbit_eV_per_atom": -0.149, "band_gap_with_spin_orbit_eV": 0.0, "states_at_fermi_level_with_spin_orbit_per_eV_per_atom": 0.29, "dimensions_of_bonding": 3, "is_polar": false, "nearest_neighbours_Å": {"Cu–Zn": 2.66, "Cu–Au": 2.67, "Au–Zn": 2.68}, "neighbours": {"Cu1": "4 Au at 2.67 Å, 4 Cu at 2.67 Å and 4 Zn at 2.72 Å [cuboctahedron]", "Cu2": "6 Zn (2 at 2.66, 2 at 2.69 and 2 at 2.70 Å), 2 Cu at 2.67 Å and 4 Au at 2.72 Å [cuboctahedron]", "Au": "6 Cu (2 at 2.67 and 4 at 2.72 Å) and 6 Zn (2 at 2.68 and 4 at 2.69 Å) [cuboctahedron]", "Zn1": "4 Au at 2.69 Å, 4 Cu at 2.70 Å and 4 Zn at 2.72 Å [cuboctahedron]", "Zn2": "8 Cu (4 at 2.66 and 4 at 2.72 Å) and 4 Au at 2.68 Å [cuboctahedron]", "Zn3": "4 Cu at 2.69 Å, 4 Au at 2.69 Å and 4 Zn at 2.72 Å [cuboctahedron]"}, "shortest_distances_of_other_pairs_Å": {"Au–Au": 3.71}, "lowest_mixture_of_other_formulas": [{"formula": "AuZn", "space_group": "P2_13", "share_of_atoms": 0.5, "formation_energy_eV_per_atom": -0.232, "structure_is_by_analogy": true}, {"formula": "Cu3Zn", "space_group": "I4/mmm", "share_of_atoms": 0.5, "formation_energy_eV_per_atom": -0.076, "structure_is_by_analogy": true}], "energy_above_that_mixture_meV_per_atom": 15}, "notes_on_the_results": {"notes": ["The AuZn in the mixture lies 10 meV per atom below a measured form, which is in space group Pm-3m (COD 1510322).", "No lower state came from starting with parallel spins."]}, "run_times": {"relaxation_and_ground_state": ["The learned potential PET-MAD, first guess at the structure, which DFT may not use (8 atoms): 12 s on 4 vCPUs (AMD EPYC).", "r²SCAN single point, 5 runs (8 atoms): from 9 s (294 k-points, light settings) to 22 s (800 k-points) on 4 vCPUs (AMD EPYC), summing to 66 s.", "r²SCAN relaxation, 2 runs (8 atoms): 11 s (392 k-points, 8 steps) and 15 s (800 k-points, 6 steps) on 16 vCPUs (AMD EPYC).", "r²SCAN single point with band energies (8 atoms, 392 k-points, bands at 304 k-points): 8 s on 16 vCPUs (AMD EPYC).", "r²SCAN single point with density of states (8 atoms, 160 k-points, 1,280-point k-mesh for the density of states): 24 s on 4 vCPUs (AMD EPYC).", "r²SCAN+SOC single point with density of states (8 atoms, 160 k-points, 1,280-point k-mesh for the density of states): 30 s on 16 vCPUs (AMD EPYC).", "Together these used 24 vCPU-minutes."]}}